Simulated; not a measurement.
{"formula": "SrFe2OS2", "space_group": "Pmmn", "property": "electric field gradients and quadrupole couplings", "method": {"name": "r²SCAN", "program": "dft", "known_error": "In our tests on 74 crystals, none a known magnet or with a U, 83 quadrupole couplings lay typically 10% from the measured ones, but small ones can be far off, and in four salts with nearly degenerate d orbitals Fe's Mössbauer splittings were mostly 1.6 to 3 times too large."}, "notes": ["The gradients are for atoms at rest. Vzz is the tensor's principal value of largest size. A coupling is the size of eQVzz/h, for the isotope's tabulated quadrupole moment Q (Stone, IAEA, INDC(NDS)-0833, 2021).", "The gradients are those of the magnetic state, whose order, uneven filling of the orbitals or slight distortion can give a site a gradient or an asymmetry that the structure's symmetry forbids. Where it makes a site's atoms differ, the largest is given. An NQR line leaves out the hyperfine field of that order, which would split it.", "The remaining notes are on the crystal's structure and ground state.", "r²SCAN can choose the wrong magnetic order, or give one to a crystal that really has none."], "caution": "The crystal's structure or ground state is in some doubt; see the notes after the results.", "values": {"sites": {"Sr": {"Vzz_1e21_V_per_m2": -5.26, "asymmetry": 0.78, "isotope": "87Sr", "quadrupole_coupling_size_MHz": 38.8, "highest_NQR_line_MHz": 6.14}, "Fe": {"Vzz_1e21_V_per_m2": 5.8, "asymmetry": 0.59}, "O": {"Vzz_1e21_V_per_m2": 3.28, "asymmetry": 0.72, "Vzz_axis": "along b", "isotope": "17O", "quadrupole_coupling_size_MHz": 2.03, "highest_NQR_line_MHz": 0.563}, "S": {"Vzz_1e21_V_per_m2": -3.43, "asymmetry": 0.59, "isotope": "33S", "quadrupole_coupling_size_MHz": 5.76, "highest_NQR_line_MHz": 3.04}}}, "structure": {"origin_choice": 2, "cell": {"a": 3.857, "b": 9.212, "c": 6.323}, "sites": [["Sr", "2a", 0.25, 0.25, 0.0017], ["Fe", "4e", 0.25, 0.5704, 0.3847], ["O", "2b", 0.25, 0.75, 0.2462], ["S", "4e", 0.25, 0.5481, 0.7469]], "relaxed_in": "r²SCAN", "starting_structure": "a calculated one from the Materials Project"}, "ground_state": {"method": "r²SCAN", "program": "dft", "energy_above_hull_meV_per_atom": 0, "magnetic_order": "antiferromagnetic"}, "notes_on_the_results": {"notes": ["By Löwdin's projections, O's p orbital along the axis of Vzz holds 1.65 electrons, and the two across it 1.73 each on average. These counts move charge from anions to cations, so they compare only between sites with like neighbours, and to about 0.03 electron. In our tests an imbalance of under 0.2 electron followed the gradient poorly.", "The remaining notes are on the crystal's structure and ground state.", "In its magnetic order, a distortion strains the crystal by up to 1.0% and shifts atoms by up to 0.05 Å, which is averaged out in the structure that is given.", "Without a U, the gap in r²SCAN of a compound with moments on an open d shell can be several times too narrow."]}, "run_times": {"this_property": ["r²SCAN single point with electric field gradients (24 atoms, 96 k-points, spin-polarised): 37 s on 16 vCPUs (AMD EPYC).", "r²SCAN single point (24 atoms, 96 k-points, spin-polarised): 51 s on 16 vCPUs (AMD EPYC).", "Together these used 23 vCPU-minutes."]}}